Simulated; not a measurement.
{"formula": "InF3", "space_group": "R-3c", "property": "the cohesive energy", "method": {"name": "diffusion Monte Carlo on cohesion, starting from the crystal as relaxed in r²SCAN", "program": "QMCPACK 4.4.0; Quantum ESPRESSO 7.5", "as_run": ["QMCPACK calculated the energy by diffusion Monte Carlo, with the nodes of LDA's orbitals, for the structure that r²SCAN relaxed, and moved no atom."], "by_quantity": ["cohesive energy: diffusion Monte Carlo"], "in_general": "Fixed-node diffusion Monte Carlo on LDA's orbitals with ccECP pseudopotentials, extrapolated from two supercells and two time steps, without vibrations or spin–orbit coupling. In our tests this set-up missed twelve simple crystals' measurements without zero-point energy (Goldzak et al., 2022) by 0.05 eV per atom on average and 0.12 at most. r²SCAN's average was 0.06. This set-up missed some compounds of Ti or later groups' metals by up to 0.8. Quantum ESPRESSO gives the crystal's orbitals and size corrections, and QMCPACK its energy. The free atoms are QMCPACK's on PySCF's orbitals, or PySCF's alone for H, Li, Be, Na and Mg. Our own scripts extrapolate the energies.", "caveats": ["In our tests, compounds of Ga, Ge, In, Sn, Pb and Bi, whose pseudopotentials have the outer d shell in the core, were bound from 0.5 eV too strongly to 1.2 too weakly for each such atom, so the cohesive energy of InF₃ may be off by up to 0.30 eV per atom, beyond its error.", "Spin–orbit coupling, which is left out, lowers the free atoms by about 0.05 eV per atom, by measured or calculated levels, so the cohesive energy of InF₃ is too high by up to about that much, here and in a functional alike.", "The error is that of the walks' statistics and of the extrapolation from two supercells to an endless crystal, with an allowance for the fixed nodes and the pseudopotentials. That allowance, 0.06 eV per atom, mostly cancels between two forms of one formula. But a run scatters by about 0.02, or about its statistical error where that is larger, and such scatter doesn't cancel."]}, "notes": ["QMCPACK calculated the energy by diffusion Monte Carlo, with the nodes of LDA's orbitals, for the structure that r²SCAN relaxed, and moved no atom.", "The error is that of the walks' statistics and of the extrapolation from two supercells to an endless crystal, with an allowance for the fixed nodes and the pseudopotentials. That allowance, 0.06 eV per atom, mostly cancels between two forms of one formula. But a run scatters by about 0.02, or about its statistical error where that is larger, and such scatter doesn't cancel. The statistical error is a chosen aim, which longer walks would lower."], "caution": "Some of these results are doubtful; see the notes after them.", "values": {"cohesive_energy_by_diffusion_Monte_Carlo_in_eV_per_atom": 4.11, "correction_by_diffusion_Monte_Carlo_to_the_cohesive_energy_in_eV_per_atom": null}, "structure": {"cell": {"a": 5.296, "c": 14.602}, "sites": [["In", "6b", 0, 0, 0], ["F", "18e", 0.3671, 0, 0.25]], "relaxed_in": "r²SCAN", "starting_structure": "a measured one from the Crystallography Open Database"}, "notes_on_the_results": {"notes": ["Cohesive energy by diffusion Monte Carlo: 4.11 ± 0.08 eV per atom, from free atoms with the same pseudopotentials, without zero-point motion.", "r²SCAN itself gives 4.06 eV per atom. The difference, 0.05, doesn't count as a correction, since this set-up may have a larger error for such a compound.", "The walks were in supercells of 8 and 48 atoms at a time step of 0.025 Ha⁻¹, and in the smaller at 0.05 too. Their cohesive energies were first corrected in LDA, by −0.042 and +0.000 eV per atom for their k-points, and by −0.711 and −0.118 for their size, after Kwee, Zhang and Krakauer (2008). The extrapolation to an endless crystal then changes the larger's by +0.029, and that to no time step by −0.070. The walks' statistics alone give an error of 0.027. In our tests, compounds of Ga, Ge, In, Sn, Pb and Bi, whose pseudopotentials have the outer d shell in the core, were bound from 0.5 eV too strongly to 1.2 too weakly for each such atom, so the cohesive energy of InF₃ may be off by up to 0.30 eV per atom, beyond its error. Spin–orbit coupling, which is left out, lowers the free atoms by about 0.05 eV per atom, by measured or calculated levels, so the cohesive energy of InF₃ is too high by up to about that much, here and in a functional alike."], "on_the_method": {"uncertainty_of_the_calculation": {"cohesive energy": "0.08 eV per atom"}}}, "run_times": {"this_calculation": ["Quantum ESPRESSO, LDA ground states without and with the KZK finite-size correction (8 atoms, 144 k-points, 480 Ry cutoff): 6.7 min on 16 vCPUs (AMD EPYC)."]}}